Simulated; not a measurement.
{"formula": "Rb5AgBi2", "space_group": "P6_3/mmc", "property": "relaxed structure and formation energy", "method": {"name": "r²SCAN+rVV10", "program": "dft"}, "notes": ["A learned potential took the relaxation's first steps, and DFT finished it. No distortion of lower symmetry was looked for, except any that an order of spins or orbitals brings, so the crystal may be unstable against one.", "The hull is built from a list of measured and predicted phases of these elements, in the same method. Most of those were relaxed by a learned potential and then loosely by DFT, which in a few left the potential's cell as it was.", "In our tests the cohesive energies of 22 transition metals missed by 0.4 eV per atom on average, and a compound carries its elements' errors in proportion.", "Without spin–orbit coupling, which lowers free atoms of Tl, Pb, Bi and Po, the cohesive energy is too high.", "A label such as Rb1 counts that element's sites, in the structure's order.", "The formation energy is relative to bcc Rb, fcc Ag and rhombohedral Bi.", "With spin–orbit coupling a gap in r²SCAN+rVV10 is usually too narrow, so it needn't be nearer the real one than the gap without."], "caution": "Some of these results are doubtful; see the notes after them.", "values": {"formation_energy_eV_per_atom": -0.422, "energy_above_hull_meV_per_atom": 18, "cohesive_energy_eV_per_atom": 1.97, "band_gap_eV": 0.3, "gap_is_direct": false, "least_direct_gap_eV": 0.43, "density_g_per_cm3": 4.32, "volume_Å3_per_atom": 45.83, "magnetic_order": "none", "formation_energy_with_spin_orbit_eV_per_atom": -0.416, "band_gap_with_spin_orbit_eV": 0.0, "states_at_fermi_level_with_spin_orbit_per_eV_per_atom": null, "dimensions_of_bonding": 3, "is_polar": false, "nearest_neighbours_Å": {"Ag–Bi": 2.74, "Rb–Ag": 3.63, "Rb–Bi": 3.68}, "neighbours": {"Rb1": "3 Ag at 3.63 Å and 8 Rb (6 at 4.21 and 2 at 4.26 Å)", "Rb2": "3 Bi at 3.68 Å, 7 Rb (6 at 4.21 and 1 at 4.26 Å) and 3 Ag at 4.21 Å", "Rb3": "4 Bi (1 at 3.69 and 3 at 3.94 Å) and 7 Rb (3 at 4.21, 3 at 4.23 and 1 at 4.26 Å)", "Ag": "2 Bi at 2.74 Å (180° apart) and 9 Rb (3 at 3.63 and 6 at 4.21 Å)", "Bi": "1 Ag at 2.74 Å and 7 Rb (3 at 3.68, 1 at 3.69 and 3 at 3.94 Å) [3 more Rb at 4.55 Å]"}, "lowest_mixture_of_other_formulas": [{"formula": "Rb3Bi", "space_group": "Fm-3m", "share_of_atoms": 0.5, "formation_energy_eV_per_atom": -0.48, "structure_is_from": "the Materials Project"}, {"formula": "Rb2AgBi", "space_group": "Cmcm", "share_of_atoms": 0.5, "formation_energy_eV_per_atom": -0.386, "structure_is_by_analogy": true}], "energy_above_that_mixture_meV_per_atom": 10}, "structure": {"cell": {"a": 6.291, "c": 21.394}, "sites": [["Rb", "2c", "1/3", "2/3", 0.25], ["Rb", "4e", 0, 0, 0.1504], ["Rb", "4f", "1/3", "2/3", 0.0509], ["Ag", "2d", "1/3", "2/3", 0.75], ["Bi", "4f", "1/3", "2/3", 0.6218]], "relaxed_in": "r²SCAN+rVV10", "before_relaxation": {"source": "a calculated one, made by putting other elements into a structure from the Materials Project or the Crystallography Open Database and relaxing it with the learned potential PET-OMat", "space_group": "P6_3/mmc", "cell": {"a": 6.461, "c": 21.818}, "sites": [["Rb", "2c", "1/3", "2/3", 0.25], ["Rb", "4e", 0, 0, 0.147], ["Rb", "4f", "1/3", "2/3", 0.0504], ["Ag", "2d", "1/3", "2/3", 0.75], ["Bi", "4f", "1/3", "2/3", 0.6222]]}}, "notes_on_the_results": {"notes": ["The values with spin–orbit coupling rest on a further run, with no atom moved. All the others leave it out. Its states at the Fermi level have no value with spin–orbit coupling, since the mesh of k-points doesn't resolve so few.", "With a gap as narrow as this crystal's, r²SCAN+rVV10 can put the wrong valley lowest, as it does in Ge.", "The crystal lies 18 meV per atom above another structure of this formula, one from Alexandria in space group R-3m. That structure has a formation energy of −0.440 eV per atom and 42.7 Å³ per atom, and is listed with 8 atoms in its primitive cell. On its own mesh of k-points, that structure's gap is 0.6 eV in r²SCAN+rVV10 (a full calculation, which looks between those k-points, may find it up to 1 eV narrower, or closed).", "No moments survive from a start with parallel spins.", "The band gap is indirect, from M to Γ. The least direct gap lies at Γ.", "With spin–orbit coupling any gap is at most 0.04 eV.", "In r²SCAN+rVV10, a gap as narrow as this crystal's is often half the real one, or less."], "on_the_method": {"known_error": "On compounds with a large volume per atom in our tests, it missed measured formation enthalpies by 0.06 eV per atom and volumes by 1.7% on average. Its competing phases and elements may have used any of our builds. Put on one zero, their energies agreed within 0.13 meV per atom in nine of ten, but about one magnetic run in fifty ended in another state."}}, "run_times": {"relaxation_and_ground_state": ["The learned potential PET-MAD, first guess at the structure, which DFT may not use (16 atoms): 13 s on 4 vCPUs (AMD EPYC).", "r²SCAN+rVV10 single point, 5 runs (16 atoms): from 13 s (32 k-points) to 33 s (32 k-points, spin-polarised) on 4 vCPUs (AMD EPYC), summing to 1.8 min.", "r²SCAN+rVV10 relaxation, 2 runs (16 atoms): 11 s (72 k-points, 2 steps) and 14 s (50 k-points, 6 steps) on 16 vCPUs (AMD EPYC).", "r²SCAN+rVV10 single point with band energies, 2 runs (16 atoms, 50 k-points): 14 s (bands at 18 k-points) and 20 s (bands at 44 k-points) on 16 vCPUs (AMD EPYC).", "r²SCAN+rVV10+SOC single point with band energies (16 atoms, 32 k-points, bands at 7 k-points): 19 s on 16 vCPUs (AMD EPYC).", "r²SCAN+rVV10+SOC single point with density of states (16 atoms, 50 k-points, 400-point k-mesh for the density of states): 3.9 min on 16 vCPUs (AMD EPYC).", "Together these used 90 vCPU-minutes."]}}